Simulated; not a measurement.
{"formula": "Mn3O4", "space_group": "I4_1/amd", "property": "the gap and the moments in HISS, a hybrid with two range separations", "method": {"name": "a middle-range hybrid, starting from the crystal as relaxed in r²SCAN+U (U = 1.7 eV on Mn)", "program": "dft", "run_in": "HISS", "in_general": "HISS has exact exchange only at middle range (Lucero et al., 2012). Spin–orbit coupling and zero-point motion are left out. Allowing for those, in our tests it usually beat HSE06 in main-group semiconductors above 1.5 eV (tetrahedral ones mostly within 0.3), copper and silver halides, and wide-gap ionic crystals, though there it stays too narrow. Narrower gaps were too wide, and transition-metal oxides' by up to 3 eV. The DFT code gives the levels and the moments, and our own scripts find the band edges among them.", "caveats": ["The authors of HISS fitted its three parameters partly to the band gaps of a small set of solids, and this crystal may have been among them."]}, "notes": ["The DFT code calculated the crystal as relaxed in r²SCAN+U, with no atom moved and in its magnetic order, in HISS, which has exact exchange only at middle range, on PBE: at most 36%, where two electrons are 0.8 Å apart, and none where they meet or are far apart."], "structure": {"origin_choice": 2, "cell": {"a": 5.78, "c": 9.48}, "sites": [["Mn", "4a", 0, 0.75, 0.125], ["Mn", "8d", 0, 0, 0.5], ["O", "16h", 0, 0.0277, 0.258]], "relaxed_in": "r²SCAN+U (U = 1.7 eV on Mn)", "starting_structure": "a measured one from the Crystallography Open Database"}, "values": {"band_gap_by_HISS_in_eV": 3.65, "excess_of_the_least_direct_gap_over_the_band_gap_by_HISS_in_eV": 0.03}, "notes_on_the_results": {"notes": ["Band gap (HISS): 3.65 eV, indirect, from a point near k = (0.38, 0.34, 0.49) to the zone-boundary point k = (0.5, 0.5, 0). The least direct gap is 3.69 eV, at a point near k = (0.5, 0.5, 0.36). r²SCAN+U's own gap is 1.44 eV, from a point near k = (0.38, 0.34, 0.49) to a point near k = (0.5, 0.5, 0.36), and its least direct gap is 1.47 eV. Here k is in the reciprocal axes of the conventional cell.", "Moments in HISS: Mn1 4.09 (4.03 before), Mn2 3.36 (3.35 before) μB, with a net moment of 0.00 μB per formula unit."]}, "run_times": {"this_calculation": ["HISS single point with band energies (14 atoms, 4×4×4 k-mesh, bands at 4 k-points, spin-polarised): 2.4 min on 16 vCPUs (AMD EPYC)."]}}